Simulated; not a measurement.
{"formula": "BaCaAu2In", "space_group": "I-4m2", "property": "optical response and colour of a metal", "method": {"name": "r²SCAN", "program": "dft", "known_error": "In our tests on 21 metals, its reflectance near 633 nm missed the measured one by 4 percentage points in the median, but by 19 to 28 in copper, TiN and AuAl₂, and in an earlier test by 38 in VN."}, "notes": ["The spectrum is that of independent particles, without local fields or spin–orbit coupling. The free electrons' damping isn't calculated, but taken as 0.1 eV. The transitions between bands are smeared by 0.1 eV, and their lifetimes, which would smooth peaks and dips, are left out.", "A reflectance is a flat surface's at normal incidence, and the colour is that of its mirror reflection in daylight. They and ε are means over polarisations. The film is free-standing and has that mean ε, and the sunlight is AM1.5G. The sphere is far smaller than the wavelength, and a value for a range is a mean over photon energy. The dip is the lowest clear local minimum from 390 to 750 nm, and its place is only rough.", "r²SCAN puts the filled d bands of Au too high, so any transitions from them begin too low, in a true metal by some tenths of an eV.", "The lowest plasmon is taken as the first energy at which ε₁ rises through zero with an ε₂ under 2, or under 5 if that zero is sharp. The strongest peak of energy loss can lie far higher. Over 8 eV ε₁ often grazes zero, so the plasmon can be many eV wide, and another zero could have counted. Its energy hasn't been tested against measurement."], "structure": {"cell": {"a": 4.62, "c": 13.14}, "sites": [["Ba", "2a", 0, 0, 0], ["Ca", "2c", 0, 0.5, 0.25], ["Au", "4e", 0, 0, 0.3931], ["In", "2d", 0, 0.5, 0.75]], "relaxed_in": "r²SCAN", "starting_structure": "a calculated one from the Alexandria database"}, "values": {"unscreened_plasma_energy_of_free_electrons_eV": 3.8, "least_unscreened_plasma_energy_over_polarisations_eV": 3.4, "polarisation_of_plasmon_and_onset": "across c", "lowest_plasmon_eV": 8.91, "interband_onset_eV": null, "reflectance_percent": {"450 nm": 51, "550 nm": 53, "633 nm": 62, "650 nm": 61}, "permittivity_at_633_nm": {"ε1": -9.0, "ε2": 14}, "dip_in_reflectance": {"wavelength_nm": 510, "reflectance_percent": 49}, "interband_ε2": {"0.5 eV": 77, "0.75 eV": 48, "1 eV": 22, "1.25 eV": 24, "1.5 eV": 20, "2 eV": 13, "3 eV": 6.8, "5 eV": 5.1}, "plasmonic_quality_−ε1/ε2_at_633_nm": 0.63, "colour_CIELAB": {"L*": 79, "a*": 6, "b*": 4, "C*": 7}, "sunlight_absorbed_by_an_opaque_piece_percent": 39, "daylight_through_a_10_nm_film_percent": 40, "width_of_hyperbolic_range_eV": 0.0, "absorption_of_a_small_sphere_in_water_um2_per_um3": {"400 to 700 nm": 28, "700 to 1350 nm": 7.0}, "mean_interband_ε2_from_800_to_2500_nm": 35}, "ground_state": {"method": "r²SCAN", "program": "dft", "energy_above_hull_meV_per_atom": 57, "magnetic_order": "none"}, "notes_on_the_results": {"notes": ["The free electrons' plasma energy is 3.80 eV (4.0 across c and 3.4 along c). The plasmon is given for light polarised across c, where the crystal conducts best. That polarisation's ε₁ first rises through zero at 3.71 eV, but with an ε₂ of 3.0 that is too damped to count as a plasmon. With such a loss a zero counts only if its width is under a fifth of its energy, and this one's width is 0.86 eV. The lowest zero that is sharp, or has little loss, is the plasmon at 8.91 eV.", "Up to 8 eV, the mean ε₂ of the transitions between bands has local peaks of 78 at 0.5 eV and 5.6 at 4.8 eV. For light polarised across c, the ε₂ of the transitions between bands is already over 1 at 0.3 eV, the lowest energy that is looked at, so no onset is given. A clear window, in which it stays under 1 just above the plasmon, is looked for only where the plasmon lies under 5 eV.", "At 633 nm, by axis, ε is −5.7 + 10i across c and −16 + 22i along c. Depending on the polarisation, it reflects 57% across c and 71% along c, a contrast of 14 points.", "Between 0.5 and 5 eV, a small sphere of it in water absorbs with its most prominent peak at 3.32 eV, where its cross-section for each volume is 77 μm² per μm³ and ε is −2.0 + 4.0i for the polarisation that absorbs most. The sphere's plasmon needs ε₁ near −3.5 and a small ε₂.", "From 3.71 eV to 5.18 eV, ε₁ is negative for one polarisation and positive for another, and that is the widest of several such stretches. But to count as hyperbolic it has to be larger in size than ε₂ in both, and no such range is 0.05 eV wide. Within that stretch it comes nearest at 4.61 eV, where ε is 3.2 + 5.5i across c and −2.6 + 4.6i along c."]}, "run_times": {"this_property": ["r²SCAN single point with independent-particle optics (5 atoms, 512 k-points, 86 bands, k·p interpolation between the k-points): 1.8 min on 4 vCPUs (Intel Xeon)."]}}